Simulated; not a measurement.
{"property": "hyperfine couplings of a paramagnetic defect, as ESR and ENDOR would see them", "host": "silicon", "formula": "Si", "defect": "Bi on a site of Si next to Zn on a site of Si", "symbol": "Bi_Si–Zn_Si", "charge": 0, "spin_S": "1/2", "method": "Every coupling is calculated by DFT, and not measured, in the plane-wave PAW program VASP 6.6.1 (a patched build), with the tensors as in Szász, Hornos, Marsman and Gali (Phys. Rev. B 88, 075202). Each is under its method's name: the screened hybrid HSE06; DD-PBE0, an unscreened hybrid with a share of 1/ε∞ = 0.089 of exact exchange (with ε∞ from HSE06 in our DFT code); the meta-GGA r²SCAN; or the GGA PBEsol. With less exact exchange a trapped carrier tends to spread further. The cell has 216 sites, on r²SCAN's lattice from our DFT code, with the Γ point alone, a cutoff of 400 eV and the PAW files Bi_d, Si_GW and Zn_GW. The starting structure and the spin came from an earlier search over sites, shapes and spins, in r²SCAN and HSE06 in our DFT code. HSE06 relaxed it at that spin, aiming at forces under 0.05 eV/Å. Each method was then made self-consistent at that one structure and spin, from HSE06's orbitals. To show the one k-point's error, which is probably smaller in the hybrids, PBEsol was also run on a 2×2×2 Monkhorst–Pack mesh. It leaves out the frozen core's polarisation at Bi, Si and Zn. No quadrupole coupling is given for Bi, as the field gradient there depends too much on the PAW file or on spin–orbit coupling. The calculation is scalar-relativistic, with no spin–orbit coupling, and so has no g shift and no orbital term. It has no vibrations either. Nuclear spins, moments and abundances are from EasySpin's table, after Stone (IAEA INDC(NDS)-0658 and 0650). For Zn the quadrupole moment is from Stone's later table (INDC(NDS)-0833).", "lab_check": "For nuclei other than transition-metal guests' own, the method passed its check against 73 measured couplings of 45 centres: HSE06's median error in a coupling's size was 7%, with 65 within 30%. DD-PBE0's was 7%, r²SCAN's 10% and PBEsol's 19%. HSE06's median error in 16 measured quadrupole couplings' sizes was 8%, and 58 of 71 centres had the point group of their source's model. Signs weren't checked, and many of the measured values were read from abstracts or from others' tables. Another 8 measured centres have no finished calculation.", "known_error": "In tests in HSE06 on a few centres, the largest coupling of the atom with the most spin changed by up to 7% in a cell twice as large (5 centres, in SiC, AlN, Si₃N₄ and HfO₂), by up to 3% with a higher cutoff and finer grids (9 centres), and by under 1% when relaxed further (10). In the first two of those tests, weaker couplings changed by up to 11% and 6%. All of those were at the Γ point. For five more centres in smaller cells of InGaZnO₄, In₂O₃ and ZnO, three of them at a mean-value point, the higher cutoff and finer grids changed none by over 4%. In narrower gaps the spin reaches further, and the errors are larger: for Se⁺ in Si, in PBEsol, 512 sites on a mesh changed the nearest Si's coupling by about 20%, and a weaker one by over a factor of two. Each PAW file was tested on a few small radicals or free ions, against all-electron X2C in PySCF in the same functional, with the coupling's operator by our own code. Each isotope below has VASP's error in a for the worst test with s-like spin, and for the worst with pure p or d spin, whose a comes from polarisation alone, where there was such a test. Those errors are percentages of the all-electron HSE06 value, and a positive one lies on the side away from zero. With p or d spin, much of r²SCAN's and PBEsol's difference from HSE06 in a is this error in the core's treatment, so b and the atoms' spins compare the functionals more fairly. The field gradients weren't tested in that way. Quadrupole couplings of B, Zn, Ga, Ge and In may be somewhat off. Searching 61 defects again, with three times the random moves, found a lower state at 7 of their 183 stable charges (4%).", "definitions": "Couplings are for H = S·A·I, with the state's whole spin S, and include the sign of the isotope's magnetic moment. The isotropic part a is the contact term. The axial part b is half of the dipolar principal value of largest size, so an axial tensor has a + 2b along its axis and a − b across it. At g = 2, 28.0 MHz splits a line by 1 mT. Vzz is the electric field gradient's principal value of largest size, and η is |Vxx − Vyy|/|Vzz|. In the methods other than HSE06, b and Vzz are from the principal values whose axes lie nearest to HSE06's. An atom's spin is the net spin, in electrons, of all the space that is nearer to it than to any other atom, so a vacancy's is shared among its neighbours. The parts by angular momentum are those within its PAW sphere, which misses much of a diffuse orbital and can take in some of a neighbour's. Places are in Å from the defect's middle. They and the axes are in the Cartesian frame of the primitive cell below. A small v is a vacancy.", "notes": ["In HSE06 15% of the net spin lies on the half of the cell's atoms that are furthest from the defect and from its main spins, so its couplings probably depend on the cell's size.", "In PBEsol on the mesh a level is partly filled, or a filled one lies above an empty one, so there the state isn't a gapped ground state at this spin."], "structure_in_HSE06": {"in_words": "One Zn lies 0.48 Å from a 4-fold site of Si, with 3 Si at 2.33 to 2.44 Å and 1 Bi at 2.66 Å. One Bi lies on a 4-fold site of Si, with 3 Si at 2.61 to 2.63 Å and 1 Zn at 2.66 Å. Those two atoms are 2.66 Å apart.", "atoms_as_element_x_y_z_spin": ["Zn 0.75 0.80 -0.75 0.12", "Bi -0.75 -0.80 0.75 0.01", "Si -0.91 1.88 -1.98 0.04", "Si 1.99 1.88 0.91 0.04", "Si 1.96 -0.95 -1.94 0.24", "Si -2.35 -2.37 -0.60 0.00", "Si 0.60 -2.37 2.35 0.00", "Si -2.34 0.56 2.34 0.03"]}, "spin_on_all_atoms_by_element": {"HSE06": {"Bi": 0.01, "Si": 0.88, "Zn": 0.12}, "DD-PBE0": {"Bi": 0.01, "Si": 0.9, "Zn": 0.1}, "r²SCAN": {"Bi": 0.01, "Si": 0.9, "Zn": 0.09}, "PBEsol": {"Bi": 0.01, "Si": 0.91, "Zn": 0.08}, "PBEsol on the mesh": {"Bi": 0.01, "Si": 0.91, "Zn": 0.09}}, "isotopes": {"²⁰⁹Bi": {"I": "9/2", "γ/2π_MHz/T": 6.962, "Q_barn": -0.516, "natural_abundance_percent": 100.0, "tests_on_radicals": {"with s-like spin": {"all_electron_a_in_HSE06_MHz": 4787, "VASP's_error_percent": {"HSE06": 11, "r²SCAN": 16, "PBEsol": 15}}, "with pure p spin": {"all_electron_a_in_HSE06_MHz": -1416, "VASP's_error_percent": {"HSE06": 11, "r²SCAN": 11, "PBEsol": 9}}, "VASP's_error_in_b_in_HSE06_percent": 3}}, "⁶⁷Zn": {"I": "5/2", "γ/2π_MHz/T": 2.669, "Q_barn": 0.122, "natural_abundance_percent": 4.1, "tests_on_radicals": {"with s-like spin": {"all_electron_a_in_HSE06_MHz": 577, "VASP's_error_percent": {"HSE06": -2, "r²SCAN": -1, "PBEsol": 0}}, "VASP's_error_in_b_in_HSE06_percent": 3}}, "²⁹Si": {"I": "1/2", "γ/2π_MHz/T": -8.465, "natural_abundance_percent": 4.6832, "tests_on_radicals": {"with s-like spin": {"all_electron_a_in_HSE06_MHz": -416, "VASP's_error_percent": {"HSE06": 1, "r²SCAN": -5, "PBEsol": 2}}, "with pure p spin": {"all_electron_a_in_HSE06_MHz": -145, "VASP's_error_percent": {"HSE06": 3, "r²SCAN": -15, "PBEsol": 8}}, "VASP's_error_in_b_in_HSE06_percent": -1}}}, "about_the_shells": "No symmetry was imposed on the runs. The approximate point group has those of the crystal's operations that keep the nearby atoms within 0.07 Å (0.2 Å in a flexible network, if its bonds match), and the main spins and their couplings within 15%, in HSE06 or on a mesh if one was run. Spins and tensors are averaged over it, since the supercell and its k-point often have less symmetry than the defect. Where they split like nuclei by more than that, the group found is too low. A shell is the nuclei of one element that lie about as far from the defect's middle and whose principal values match within about 5% of the largest, by symmetry or by chance. Its values are their mean, and its place, neighbours and axis are those of one of them. Only the defect's own atoms, those with the most spin and the most strongly coupled are given, and none that lies nearly as close to the defect's image in the next cell. The values are for one frozen structure, whose spin can be gathered on fewer atoms than ESR finds. A real centre that hops or tunnels between like distortions shows their average, and one on another of the host's sites may differ.", "approximate_point_group": "Cs", "shells": [{"nucleus": "²⁰⁹Bi", "count": 1, "role": "the defect's own", "caution": "Some of these results are doubtful; see the notes after them.", "place_Å": "-0.75 -0.80 0.75", "from_the_nearest_atom_with_the_most_spin_Å": 3.82, "neighbours": "3 Si at 2.61 to 2.63 Å and 1 Zn at 2.66 Å", "spin_on_each_atom": {"HSE06": 0.008, "DD-PBE0": 0.009, "r²SCAN": 0.007, "PBEsol": 0.01, "PBEsol on the mesh": 0.01}, "spin_in_its_sphere_in_HSE06": {"s": -0.001, "p": 0.004, "d": 0.002}, "isotropic_a_MHz": {"HSE06": -78.3, "DD-PBE0": -66.7, "r²SCAN": -28.9, "PBEsol": -51.9, "PBEsol on the mesh": -41.6}, "axial_b_MHz": {"HSE06": 9.07, "DD-PBE0": 10.7, "r²SCAN": 9.58, "PBEsol": 12.3, "PBEsol on the mesh": 6.17}, "principal_values_in_HSE06_MHz": [-87.8, -87.0, -60.2], "axis_of_b_in_HSE06": "0.66 -0.37 -0.66", "notes_on_the_results": {"caution": ["Between the one k-point and the mesh, PBEsol differs by over a third in this shell's largest hyperfine coupling, so every method is rough there."]}}, {"nucleus": "⁶⁷Zn", "count": 1, "role": "the defect's own", "place_Å": "0.75 0.80 -0.75", "from_the_nearest_atom_with_the_most_spin_Å": 2.44, "neighbours": "3 Si at 2.33 to 2.44 Å and 1 Bi at 2.66 Å", "spin_on_each_atom": {"HSE06": 0.115, "DD-PBE0": 0.096, "r²SCAN": 0.094, "PBEsol": 0.077, "PBEsol on the mesh": 0.086}, "spin_in_its_sphere_in_HSE06": {"s": -0.003, "p": 0.059, "d": 0.007}, "isotropic_a_MHz": {"HSE06": -21.6, "DD-PBE0": -14.1, "r²SCAN": -13.9, "PBEsol": -4.86, "PBEsol on the mesh": -5.85}, "axial_b_MHz": {"HSE06": 10.5, "DD-PBE0": 8.65, "r²SCAN": 8.6, "PBEsol": 6.82, "PBEsol on the mesh": 5.04}, "principal_values_in_HSE06_MHz": [-33.2, -31.1, -0.7], "axis_of_b_in_HSE06": "-0.45 0.78 0.45", "quadrupole_coupling_eQVzz/h_MHz": {"HSE06": -30.0, "DD-PBE0": -27.7, "r²SCAN": -27.8, "PBEsol": -25.5, "PBEsol on the mesh": -21.0}, "η_in_HSE06": 0.55}, {"nucleus": "²⁹Si", "count": 1, "role": "the one with the most spin in HSE06", "place_Å": "1.96 -0.95 -1.94", "neighbours": "3 Si at 2.33 to 2.34 Å and 1 Zn at 2.44 Å", "spin_on_each_atom": {"HSE06": 0.243, "DD-PBE0": 0.189, "r²SCAN": 0.188, "PBEsol": 0.142, "PBEsol on the mesh": 0.125}, "spin_in_its_sphere_in_HSE06": {"s": 0.01, "p": 0.102, "d": 0.002}, "isotropic_a_MHz": {"HSE06": -70.5, "DD-PBE0": -52.7, "r²SCAN": -64.7, "PBEsol": -44.6, "PBEsol on the mesh": -36.1}, "axial_b_MHz": {"HSE06": -33.3, "DD-PBE0": -25.9, "r²SCAN": -25.6, "PBEsol": -19.2, "PBEsol on the mesh": -16.3}, "principal_values_in_HSE06_MHz": [-137, -37.3, -37.1], "axis_of_b_in_HSE06": "-0.57 0.60 0.57"}, {"nucleus": "²⁹Si", "count": 1, "place_Å": "4.61 -0.88 -4.60", "from_the_nearest_atom_with_the_most_spin_Å": 3.76, "neighbours": "4 Si at 2.35 to 2.36 Å", "spin_on_each_atom": {"HSE06": 0.033, "DD-PBE0": 0.029, "r²SCAN": 0.029, "PBEsol": 0.025, "PBEsol on the mesh": 0.022}, "spin_in_its_sphere_in_HSE06": {"s": 0.002, "p": 0.014, "d": 0.001}, "isotropic_a_MHz": {"HSE06": -11.7, "DD-PBE0": -9.23, "r²SCAN": -13.0, "PBEsol": -8.49, "PBEsol on the mesh": -7.66}, "axial_b_MHz": {"HSE06": -4.95, "DD-PBE0": -4.3, "r²SCAN": -4.3, "PBEsol": -3.61, "PBEsol on the mesh": -3.02}, "principal_values_in_HSE06_MHz": [-21.6, -6.94, -6.52], "axis_of_b_in_HSE06": "0.60 -0.54 -0.60"}, {"nucleus": "²⁹Si", "count": 2, "caution": "Some of these results are doubtful; see the notes after them.", "place_Å": "-0.91 1.88 -1.98", "from_the_nearest_atom_with_the_most_spin_Å": 4.03, "neighbours": "1 Zn at 2.33 Å and 3 Si at 2.33 to 2.35 Å", "spin_on_each_atom": {"HSE06": 0.041, "DD-PBE0": 0.037, "r²SCAN": 0.036, "PBEsol": 0.032, "PBEsol on the mesh": 0.047}, "spin_in_its_sphere_in_HSE06": {"s": 0.002, "p": 0.017, "d": 0.002}, "isotropic_a_MHz": {"HSE06": -7.48, "DD-PBE0": -5.64, "r²SCAN": -8.42, "PBEsol": -5.86, "PBEsol on the mesh": -10.4}, "axial_b_MHz": {"HSE06": -5.75, "DD-PBE0": -5.09, "r²SCAN": -5.0, "PBEsol": -4.18, "PBEsol on the mesh": -5.66}, "principal_values_in_HSE06_MHz": [-19.0, -2.14, -1.32], "axis_of_b_in_HSE06": "-0.65 0.72 -0.25", "notes_on_the_results": {"caution": ["Between the one k-point and the mesh, PBEsol differs by over a third in this shell's largest hyperfine coupling, so every method is rough there."]}}, {"nucleus": "²⁹Si", "count": 2, "place_Å": "4.60 -3.62 -1.86", "from_the_nearest_atom_with_the_most_spin_Å": 3.75, "neighbours": "4 Si at 2.36 Å", "spin_on_each_atom": {"HSE06": 0.029, "DD-PBE0": 0.026, "r²SCAN": 0.026, "PBEsol": 0.023, "PBEsol on the mesh": 0.02}, "spin_in_its_sphere_in_HSE06": {"s": 0.001, "p": 0.013, "d": 0.001}, "isotropic_a_MHz": {"HSE06": -9.78, "DD-PBE0": -7.75, "r²SCAN": -11.5, "PBEsol": -7.12, "PBEsol on the mesh": -6.46}, "axial_b_MHz": {"HSE06": -4.44, "DD-PBE0": -3.93, "r²SCAN": -3.92, "PBEsol": -3.28, "PBEsol on the mesh": -2.74}, "principal_values_in_HSE06_MHz": [-18.7, -5.53, -5.14], "axis_of_b_in_HSE06": "-0.60 0.62 0.51"}, {"nucleus": "²⁹Si", "count": 2, "place_Å": "-2.22 3.20 -0.53", "from_the_nearest_atom_with_the_most_spin_Å": 6.05, "neighbours": "4 Si at 2.35 to 2.36 Å", "spin_on_each_atom": {"HSE06": 0.026, "DD-PBE0": 0.024, "r²SCAN": 0.025, "PBEsol": 0.022, "PBEsol on the mesh": 0.02}, "spin_in_its_sphere_in_HSE06": {"s": 0.001, "p": 0.011, "d": 0.001}, "isotropic_a_MHz": {"HSE06": -6.24, "DD-PBE0": -4.9, "r²SCAN": -8.4, "PBEsol": -4.96, "PBEsol on the mesh": -4.45}, "axial_b_MHz": {"HSE06": -3.91, "DD-PBE0": -3.65, "r²SCAN": -3.67, "PBEsol": -3.25, "PBEsol on the mesh": -2.41}, "principal_values_in_HSE06_MHz": [-14.1, -2.51, -2.16], "axis_of_b_in_HSE06": "-0.62 0.64 0.46"}, {"nucleus": "²⁹Si", "count": 1, "place_Å": "-2.34 0.56 2.34", "from_the_nearest_atom_with_the_most_spin_Å": 6.25, "neighbours": "3 Si at 2.33 to 2.35 Å and 1 Bi at 2.63 Å", "spin_on_each_atom": {"HSE06": 0.026, "DD-PBE0": 0.023, "r²SCAN": 0.024, "PBEsol": 0.019, "PBEsol on the mesh": 0.018}, "spin_in_its_sphere_in_HSE06": {"p": 0.011}, "isotropic_a_MHz": {"HSE06": -1.96, "DD-PBE0": -1.4, "r²SCAN": -4.52, "PBEsol": -2.0, "PBEsol on the mesh": -1.86}, "axial_b_MHz": {"HSE06": -3.73, "DD-PBE0": -3.28, "r²SCAN": -3.27, "PBEsol": -2.73, "PBEsol on the mesh": -2.26}, "principal_values_in_HSE06_MHz": [-9.42, 1.82, 1.73], "axis_of_b_in_HSE06": "-0.57 0.59 0.57"}], "agreement_between_methods": {"about": "Each is against HSE06. The overlap is 1 − Σ|s − s′|/Σ(|s| + |s′|) over all atoms, and is 1 where their spins are the same. The counts and the mean are over the shells above that have a principal value of 5 MHz or more in HSE06, and the mean is of the changes' sizes, in the principal value whose axis lies nearest to that of HSE06's largest.", "DD-PBE0": {"overlap_of_the_atoms'_spins": 0.9, "shells_with_the_same_sign_of_a": "8 of 8", "same_strongest_shell": true, "mean_change_in_the_largest_principal_value_percent": 18}, "r²SCAN": {"overlap_of_the_atoms'_spins": 0.88, "shells_with_the_same_sign_of_a": "8 of 8", "same_strongest_shell": true, "mean_change_in_the_largest_principal_value_percent": 17}, "PBEsol": {"overlap_of_the_atoms'_spins": 0.79, "shells_with_the_same_sign_of_a": "8 of 8", "same_strongest_shell": true, "mean_change_in_the_largest_principal_value_percent": 31}}, "host_crystal": {"space_group": "Fd-3m", "primitive_cell_Å": ["0.0000 2.7221 -2.7221", "-2.7221 -2.7221 0.0000", "0.0000 2.7221 2.7221"], "supercell_matrix": [[-3, -6, -3], [-3, 0, 3], [-3, 0, -3]], "nearest_image_Å": 16.3}, "run_times": ["a rough start in PBEsol or PBEsol+U, an HSE06 relaxation, and the couplings in HSE06 and then in the three other methods, and in PBEsol on a mesh, in VASP (216 atoms): 4,843 s on 32 vCPUs (Intel Xeon)."]}